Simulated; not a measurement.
{"material": "amorphous SiO₂/largely crystalline HfO₂ with an oxide layer of 75% Sn and 25% Nd", "family": "dipole layers between amorphous silica and largely crystalline hafnia", "design": {"dopant": "Sn", "codopant": "Nd", "share": 25}, "added_cations_1e14_per_cm2": {"Nd": 1.81, "Sn": 5.44}, "method": "Learned potentials made this structure. NEP89 quenched the two films, and PET-MAD relaxed them, and then, with every mass set to 25 u, melted the middle of the stack at 5000 K, held it at 3200 K for 4.5 ps, cooled it to 1400 K in 9 ps and then to 100 K, and relaxed it. r²SCAN in our DFT code at 500 eV (PAW, Γ point, dipole correction) then relaxed it for up to 12 steps, towards 0.12 eV/Å. Atoms tagged 0 stayed where the potentials put them, and those tagged 2 moved as one body. The undoped stacks' and crystalline oxides' values were calculated beforehand in our DFT code, with the same PAW files. A threshold shift is the vacuum step of a blank, which is the same stack with a layer of HfO₂, less this stack's. The learned potential is poor for open 4f shells, so it melted La in place of Nd, and only the DFT relaxation tells the two apart. There Nd is trivalent, with its 4f electrons held in the core, so their levels are left out of the gap.", "check_against_measurements": "This method missed its check: for six elements, differences between mean shifts were 0.32 V off, where 0.25 was allowed and predicting no change gives 0.44. That supports a large change's direction, and not its size. The other quantities are unchecked. No measured shift was compared for Nd. No measured shift was compared for Sn.", "limits": "There is no silicon channel, gate metal or fixed charge, and the layer was put at the interface by hand. The potentials have no explicit long-range electrostatics. PET-MAD's energies favour large dipoles more than r²SCAN's do, so it probably exaggerates differences between layers. The slab's free faces can set its gap. The melt's height is fixed by an assumed volume for each oxide, which the added thickness mostly repeats.", "note": "This is one small glass. Its step scatters from glass to glass by 0.6 to 1.2 V, depending on the layer, so only the mean of many is a prediction. A state's shares are as our DFT code divides it among the atoms, and another division would give other shares.", "caution": "Some of these results are doubtful; see the notes after them.", "zero_of_the_shifts": "The blank only adds HfO₂ to HfO₂, which should shift nothing, yet its vacuum step lies 0.26 ± 0.05 V from that of the stack with no layer, for an unknown cause. So the zero of these shifts is unsure by about that much, and those from the blank were mostly more negative than the measured ones. This layer's mean shift is negative from the blank and positive from the stack with no layer, so the calculation doesn't show which way it moves a threshold.", "threshold_shift_of_all_cells_V": {"mean": -0.174, "standard_error": 0.07, "cells": 122, "mean_from_the_stack_with_no_layer": 0.072}, "r2SCAN": {"vacuum_step_hafnia_less_silica_eV": -1.602, "slab_gap_eV": 2.025, "highest_filled_state_shares": {"O": 0.95, "Si": 0.02, "Hf": 0.02, "Sn": 0.0, "Nd": 0.01}, "lowest_empty_state_shares": {"O": 0.56, "Si": 0.04, "Hf": 0.01, "Sn": 0.39, "Nd": 0.01}, "threshold_shift_V": 0.636, "largest_force_left_eV_per_angstrom": 1.447, "dopants": {"Nd": {"effective_coordination_number": 4.63, "oxygen_bond_angstrom": 2.347, "share_of_its_oxygens_on_Si": 0.6, "share_of_its_oxygens_on_Hf": 0.4}, "Sn": {"effective_coordination_number": 5.05, "oxygen_bond_angstrom": 2.039, "share_of_its_oxygens_on_Si": 0.55, "share_of_its_oxygens_on_Hf": 0.48}}, "Si_O_Si_bridges": 36, "oxygens_on_one_Si": 24, "O_O_bonds": 0}, "HSE06_on_that_structure": {"vacuum_step_hafnia_less_silica_eV": -1.711, "slab_gap_eV": 3.135}, "structure_from_the_learned_potentials": {"cell_angstrom": [10.5, 10.5, 29.0], "elements": "O Si Si Si O O O Si O O O O O O O Si O O Si Si O O Si O O Si O O Si O Si O Si O Si O O O Si O O O O O Si Si O O O Si O O O O Si O O Si O O O O O Si O Si O Si Si Si O O O O Hf O O O Hf Hf O Hf O Hf Hf O O Hf O O O O Hf O O O O Hf Hf O O O Hf O O Hf O O O O Hf O Hf Hf O O Hf Hf Hf O O O O O O O O O Hf O O Hf Hf Hf Hf O O O O Hf O O O O O O Sn O O O Sn O O O Nd Sn O O O Sn O Nd Sn O O O Sn", "tags": "00010101100101010011101101110001011110000001000010010101011110101100010112121211111222221212111212222222112122211212121121221211112122121122211111111111111111111111111", "positions_angstrom": [[7.743, 0.365, 5.388], [9.655, 6.299, 8.007], [7.18, 1.645, 6.263], [9.174, 5.714, 10.854], [1.966, 5.513, 5.59], [2.622, 3.675, 9.542], [10.245, 7.582, 7.222], [2.411, 9.508, 10.196], [1.007, 9.236, 10.993], [6.762, 8.245, 5.194], [7.498, 1.3, 7.841], [9.231, 10.391, 11.708], [8.402, 5.485, 7.356], [2.361, 1.76, 14.349], [0.429, 5.288, 7.929], [7.604, 0.655, 19.395], [3.124, 0.401, 6.615], [3.268, 7.054, 7.353], [9.796, 3.719, 16.374], [1.552, 5.837, 12.166], [4.71, 6.383, 12.043], [9.973, 4.476, 5.637], [3.85, 6.907, 10.807], [3.231, 9.713, 14.651], [5.882, 6.712, 7.181], [8.254, 7.323, 12.891], [6.796, 0.719, 12.492], [7.184, 10.065, 9.962], [1.796, 0.036, 7.485], [5.55, 1.588, 6.064], [4.544, 6.226, 7.939], [3.579, 8.513, 10.722], [3.195, 3.532, 8.031], [9.305, 6.65, 9.526], [9.199, 2.833, 11.267], [0.478, 9.71, 13.662], [8.908, 4.191, 10.425], [1.057, 1.199, 8.379], [6.973, 10.341, 8.39], [4.412, 6.795, 5.054], [4.245, 4.676, 7.557], [9.366, 8.758, 5.202], [4.045, 2.17, 8.14], [6.929, 4.187, 13.934], [7.913, 9.271, 5.783], [8.308, 4.665, 5.959], [7.144, 5.593, 5.155], [2.264, 9.379, 8.53], [0.028, 5.648, 11.711], [2.872, 6.86, 5.775], [5.365, 10.351, 8.032], [4.694, 6.468, 9.495], [7.734, 9.245, 7.432], [2.86, 0.527, 10.598], [6.051, 6.814, 5.569], [8.149, 1.847, 10.539], [7.751, 3.126, 5.933], [7.777, 0.434, 11.233], [9.623, 7.967, 12.323], [2.392, 6.2, 10.816], [7.059, 8.36, 13.067], [1.903, 3.441, 7.019], [7.903, 6.221, 11.722], [0.908, 4.65, 6.496], [0.255, 2.41, 11.154], [2.713, 0.579, 15.406], [0.64, 10.018, 6.513], [0.274, 8.526, 6.022], [4.538, 0.976, 7.182], [10.382, 9.372, 12.181], [1.712, 7.989, 5.384], [8.142, 9.831, 18.565], [7.977, 0.211, 14.838], [2.196, 5.814, 22.124], [6.951, 3.951, 18.38], [10.169, 2.319, 21.918], [8.827, 7.519, 19.597], [2.197, 9.315, 22.127], [4.274, 2.48, 19.899], [4.692, 5.918, 19.796], [4.102, 3.953, 14.43], [7.122, 7.86, 18.45], [6.292, 5.932, 18.444], [3.662, 9.314, 23.525], [6.327, 0.571, 22.423], [7.442, 2.322, 22.125], [4.914, 5.82, 21.941], [6.327, 7.569, 22.423], [8.686, 4.251, 19.653], [4.957, 0.568, 23.897], [8.601, 6.49, 14.229], [7.772, 4.071, 23.941], [9.98, 9.482, 19.78], [3.628, 0.566, 19.926], [1.408, 0.345, 16.367], [7.439, 9.32, 22.128], [8.643, 4.749, 16.928], [3.662, 2.313, 23.525], [8.919, 2.319, 23.505], [10.211, 7.569, 23.872], [7.771, 0.572, 23.94], [10.168, 5.818, 21.918], [3.661, 5.814, 23.523], [4.914, 9.319, 21.942], [0.789, 7.585, 20.337], [2.03, 7.567, 18.703], [2.514, 7.563, 23.941], [8.824, 0.734, 20.481], [2.514, 4.064, 23.941], [4.958, 7.565, 23.898], [1.082, 0.564, 22.406], [7.831, 2.034, 18.567], [9.927, 5.868, 19.842], [1.082, 4.064, 22.403], [3.29, 6.008, 18.2], [2.514, 0.564, 23.946], [1.965, 0.445, 18.454], [8.919, 5.818, 23.505], [4.586, 9.308, 19.759], [0.511, 8.984, 18.147], [10.212, 4.066, 23.874], [5.95, 4.047, 20.259], [10.21, 0.569, 23.873], [4.958, 4.068, 23.899], [6.04, 7.645, 20.328], [4.915, 2.321, 21.942], [5.65, 9.096, 18.128], [3.399, 4.306, 20.008], [7.4, 5.87, 15.637], [2.815, 3.814, 16.521], [2.197, 2.313, 22.127], [5.304, 5.2, 13.508], [1.082, 7.565, 22.403], [8.918, 9.318, 23.505], [4.732, 2.867, 16.155], [7.441, 5.819, 22.126], [6.196, 0.504, 20.183], [6.242, 4.184, 16.484], [7.772, 7.568, 23.94], [6.327, 4.07, 22.424], [10.167, 9.319, 21.918], [0.718, 4.013, 20.225], [1.058, 0.208, 20.338], [9.03, 2.416, 15.75], [0.301, 4.361, 15.281], [5.249, 2.7, 18.187], [2.045, 3.692, 14.595], [2.473, 2.368, 18.784], [3.494, 7.584, 20.166], [1.88, 7.001, 13.236], [7.62, 2.16, 14.12], [5.837, 1.72, 14.935], [5.649, 6.503, 14.858], [7.699, 7.587, 16.603], [9.583, 10.482, 16.312], [1.586, 8.298, 14.725], [0.159, 3.345, 17.721], [10.346, 0.93, 18.439], [3.803, 1.047, 16.524], [1.723, 2.01, 10.036], [2.042, 4.412, 12.769], [5.903, 9.754, 14.295], [2.005, 4.282, 18.338], [8.978, 2.822, 12.861], [0.723, 5.926, 18.316], [3.057, 9.237, 18.289], [9.867, 2.515, 19.624]]}, "structure_after_r2SCAN": {"cell_angstrom": [10.5, 10.5, 29.0], "elements": "O Si Si Si O O O Si O O O O O O O Si O O Si Si O O Si O O Si O O Si O Si O Si O Si O O O Si O O O O O Si Si O O O Si O O O O Si O O Si O O O O O Si O Si O Si Si Si O O O O Hf O O O Hf Hf O Hf O Hf Hf O O Hf O O O O Hf O O O O Hf Hf O O O Hf O O Hf O O O O Hf O Hf Hf O O Hf Hf Hf O O O O O O O O O Hf O O Hf Hf Hf Hf O O O O Hf O O O O O O Sn O O O Sn O O O Nd Sn O O O Sn O Nd Sn O O O Sn", "tags": "00010101100101010011101101110001011110000001000010010101011110101100010112121211111222221212111212222222112122211212121121221211112122121122211111111111111111111111111", "positions_angstrom": [[7.743, 0.365, 5.388], [9.655, 6.299, 8.007], [7.18, 1.645, 6.263], [9.266, 5.794, 10.921], [1.966, 5.513, 5.59], [2.631, 3.681, 9.556], [10.245, 7.582, 7.222], [2.417, 9.495, 10.153], [0.964, 9.105, 10.8], [6.762, 8.245, 5.194], [7.498, 1.3, 7.841], [9.136, 10.34, 11.476], [8.402, 5.485, 7.356], [2.138, 1.982, 14.589], [0.429, 5.288, 7.929], [7.88, 0.872, 19.466], [3.124, 0.401, 6.615], [3.268, 7.054, 7.353], [9.987, 3.977, 16.521], [1.622, 5.976, 12.282], [4.798, 6.421, 12.092], [9.973, 4.476, 5.637], [3.941, 6.954, 10.853], [3.612, 10.144, 14.408], [5.882, 6.712, 7.181], [8.432, 7.427, 13.054], [6.779, 0.714, 12.54], [7.081, 10.134, 9.975], [1.796, 0.036, 7.485], [5.55, 1.588, 6.064], [4.544, 6.226, 7.939], [3.597, 8.558, 10.776], [3.195, 3.532, 8.031], [9.347, 6.647, 9.545], [9.22, 2.84, 11.364], [0.75, 10.199, 13.098], [8.965, 4.255, 10.624], [1.057, 1.199, 8.379], [6.973, 10.341, 8.39], [4.412, 6.795, 5.054], [4.245, 4.676, 7.557], [9.366, 8.758, 5.202], [4.045, 2.17, 8.14], [7.065, 4.26, 14.048], [7.913, 9.271, 5.783], [8.308, 4.665, 5.959], [7.144, 5.593, 5.155], [2.264, 9.379, 8.53], [0.113, 5.836, 11.806], [2.872, 6.86, 5.775], [5.365, 10.351, 8.032], [4.687, 6.489, 9.507], [7.734, 9.245, 7.432], [2.784, 0.504, 10.642], [6.051, 6.814, 5.569], [8.076, 1.955, 10.637], [7.751, 3.126, 5.933], [7.678, 0.505, 11.222], [9.835, 8.162, 12.651], [2.468, 6.303, 10.955], [7.221, 8.43, 13.214], [1.903, 3.441, 7.019], [8.077, 6.413, 11.826], [0.908, 4.65, 6.496], [0.241, 2.352, 11.143], [2.736, 0.724, 15.402], [0.64, 10.018, 6.513], [0.274, 8.526, 6.022], [4.538, 0.976, 7.182], [10.381, 9.488, 11.931], [1.712, 7.989, 5.384], [8.462, 10.038, 18.65], [8.202, 0.44, 14.976], [2.465, 6.045, 22.261], [7.167, 4.118, 18.506], [10.438, 2.55, 22.054], [9.078, 7.732, 19.717], [2.466, 9.545, 22.264], [4.493, 2.755, 20.087], [4.964, 6.161, 19.927], [4.251, 4.001, 14.528], [7.376, 8.073, 18.573], [6.56, 6.143, 18.527], [3.931, 9.544, 23.661], [6.596, 0.801, 22.56], [7.711, 2.552, 22.262], [5.183, 6.05, 22.077], [6.596, 7.799, 22.56], [8.933, 4.421, 19.744], [5.226, 0.798, 24.034], [8.714, 6.551, 14.378], [8.041, 4.301, 24.078], [10.245, 9.632, 19.939], [3.891, 0.809, 20.092], [1.491, -0.367, 15.766], [7.708, 9.551, 22.265], [8.755, 4.925, 17.034], [3.931, 2.544, 23.662], [9.188, 2.549, 23.642], [10.48, 7.8, 24.009], [8.04, 0.802, 24.077], [10.436, 6.048, 22.054], [3.93, 6.044, 23.659], [5.183, 9.55, 22.078], [1.026, 7.831, 20.476], [2.311, 7.81, 18.882], [2.783, 7.794, 24.078], [9.161, 1.006, 20.478], [2.783, 4.294, 24.077], [5.226, 7.796, 24.035], [1.351, 0.794, 22.542], [8.052, 2.2, 18.56], [10.153, 6.064, 19.996], [1.351, 4.294, 22.54], [3.557, 6.262, 18.328], [2.783, 0.794, 24.082], [2.282, 0.682, 18.689], [9.188, 6.048, 23.642], [4.877, 9.543, 19.914], [0.809, 9.251, 18.301], [10.481, 4.296, 24.01], [6.192, 4.264, 20.358], [10.478, 0.799, 24.01], [5.226, 4.298, 24.036], [6.308, 7.867, 20.437], [5.184, 2.551, 22.079], [5.946, 9.358, 18.282], [3.643, 4.584, 20.161], [7.487, 6.109, 15.824], [3.024, 4.066, 16.687], [2.466, 2.543, 22.264], [5.447, 5.281, 13.601], [1.35, 7.795, 22.54], [9.187, 9.549, 23.642], [4.887, 3.035, 16.361], [7.71, 6.05, 22.263], [6.523, 0.683, 20.321], [6.338, 4.368, 16.619], [8.041, 7.799, 24.076], [6.596, 4.3, 22.56], [10.436, 9.549, 22.054], [0.969, 4.266, 20.352], [1.268, 0.476, 20.452], [9.291, 2.608, 15.92], [0.455, 4.648, 15.419], [5.448, 2.82, 18.34], [2.202, 3.962, 14.817], [2.701, 2.637, 18.979], [3.762, 7.813, 20.325], [1.94, 7.131, 13.484], [7.803, 2.368, 14.394], [5.969, 1.832, 15.196], [5.748, 6.594, 14.943], [7.874, 7.852, 16.685], [9.727, 10.681, 16.567], [1.958, 8.983, 13.953], [0.376, 3.693, 17.858], [10.762, 1.263, 18.333], [3.496, 1.219, 16.717], [1.721, 2.018, 10.012], [2.136, 4.629, 12.986], [6.208, 9.951, 14.356], [2.246, 4.562, 18.516], [9.077, 2.749, 12.964], [0.966, 6.2, 18.479], [3.352, 9.466, 18.443], [10.2, 2.726, 19.704]]}, "notes_on_the_results": {"known_limit": "Where our DFT code holds a lanthanide's 4f shell in the core, it uses pslibrary's PAW files with an added f projector. That projector was set by agreement with VASP, so a repeat in VASP isn't wholly independent. "}, "run_times": ["melt and quench of 2 cells with the learned potential PET-MAD, 64 runs (167 atoms): 2,183 to 5,127 s each on 4 vCPUs (AMD EPYC, Intel Xeon).", "r²SCAN relaxation in our DFT code, 128 runs (167 atoms): 126 to 1,354 s each on 16 vCPUs (AMD EPYC, Intel Xeon).", "HSE06 single point in our DFT code, 3 runs (167 atoms): 932 to 1,155 s each on 16 vCPUs (Intel Xeon)."]}